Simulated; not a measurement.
{"conductor": "Rh (fcc)", "boundary": "Σ3 (55-7)/(-1-13)[1-10] asymmetric tilt boundary", "disorientation_deg": 60.0, "series": ["The resistance of grain boundaries in Rh (fcc): the misorientation of the (111) twin, on other planes through [1-10]", "The resistance of the Σ3 (55-7)/(-1-13)[1-10] asymmetric tilt boundary in cubic conductors"], "method": "Landauer transmission at zero bias between two semi-infinite perfect crystals, from plane-wave PAW DFT in our DFT code, in r²SCAN, PBEsol and LAK (the meta-GGA of Lebeda, Aschebrock and Kümmel), all on one structure. The junction's potential comes from a slab of 129 atoms, with about 15 Å or more of each crystal, k-points that span 38 Å or more, a Gaussian smearing of 0.1 eV and no search for lower electronic states. The program then solved that slab again with Fermi–Dirac occupations at 300 K, on k-points that it chose for an error of 1% in the resistance (253 inequivalent ones in r²SCAN, where the table of runs counts the first run's). Each crystal's potential comes from a bulk run of its own. The plane waves fade out smoothly around 450 eV in r²SCAN, 360 eV in PBEsol and 570 eV in LAK. The conductance per area, G, is averaged over the electrons' energies at 300 K, with the atoms at rest, and is summed over 403 inequivalent k-points in r²SCAN, which the program refined. With G₁ and G₂ the perfect crystals' ballistic conductances, the specific resistance is 1/G − (1/G₁ + 1/G₂)/2, a formula that takes the arriving electrons' directions to be randomised. 1 fΩ m² is 10⁻¹⁵ Ω m².", "structure_found_by": "The clean boundary is flat, ordered and at 0 K. 2,384 trials on interatomic potentials, ranked by the learned potential PET-MAD, proposed its forms. r²SCAN relaxed the best in a periodic bicrystal, whose boundaries are about 13 Å apart, and this is the lowest that ended soundly, or the simplest that ties with it. It was then set between two perfect crystals at r²SCAN's lattice, which were held at the offset of that bicrystal's grains, and r²SCAN relaxed the 20 Å between them again, in a slab with about 7 Å or more of each.", "tests": "On 15 ordered grain boundaries in 11 conductors, 25 Å of each crystal in the slab changed the resistance by at most 0.5%. Relaxing a region about 10 Å thicker around each of those boundaries changed its resistance by at most 2%. As a second code, SIESTA with TBtrans repeated 200 of our smaller ordered boundaries in PBEsol, on the same structures and by the same formula. Of those, 95 had a guest, and 183 were drawn at random. It gave no result on 2 more. Our DFT code's whole resistance differed from SIESTA's by a median 1.3%, and by at most 20%.", "lab_check": "This method missed its lab check. As a share of what measured polycrystals show for each boundary crossed, which is itself uncertain by up to twofold, the median resistance of clean coincidence boundaries was about 90% in Al, 20% in Cu and 20% in Ni. Against less certain measurements it was about 50% in Au and 80% in Mo. Aluminium's coherent twin resisted 9 times as much as in its one measurement, in each of two programs. Earlier studies by this method missed too, as real boundaries in bulk metals resisted more than the calculated ones.", "results": {"r²SCAN": {"specific_resistance_fOhm_m2": 0.353, "conductance_per_fOhm_m2": 1.269, "perfect_crystal's_ballistic_conductance_per_fOhm_m2": {"lower grain": 2.24, "upper grain": 2.36}, "percent_of_channels_reflected": {"lower grain": 43.3, "upper grain": 46.3}, "percent_that_must_reflect_for_want_of_a_channel_at_the_same_wavevector_of_this_cell": {"lower grain": 2.0, "upper grain": 7.0}, "program's_estimate_of_the_k_sum's_error_in_the_conductance_percent": 0.7}, "PBEsol": {"specific_resistance_fOhm_m2": 0.362, "conductance_per_fOhm_m2": 1.25, "perfect_crystal's_ballistic_conductance_per_fOhm_m2": {"lower grain": 2.23, "upper grain": 2.35}, "percent_of_channels_reflected": {"lower grain": 43.9, "upper grain": 46.8}, "percent_that_must_reflect_for_want_of_a_channel_at_the_same_wavevector_of_this_cell": {"lower grain": 2.0, "upper grain": 7.0}, "program's_estimate_of_the_k_sum's_error_in_the_conductance_percent": 0.7}, "LAK": {"specific_resistance_fOhm_m2": 0.339, "conductance_per_fOhm_m2": 1.299, "perfect_crystal's_ballistic_conductance_per_fOhm_m2": {"lower grain": 2.26, "upper grain": 2.38}, "percent_of_channels_reflected": {"lower grain": 42.6, "upper grain": 45.5}, "percent_that_must_reflect_for_want_of_a_channel_at_the_same_wavevector_of_this_cell": {"lower grain": 2.0, "upper grain": 7.0}, "program's_estimate_of_the_k_sum's_error_in_the_conductance_percent": 0.7}}, "range_across_methods_as_percent_of_their_mean": 6.7, "resistivity_that_one_such_boundary_across_a_line_every_10_nm_would_add_uOhm_cm": {"r²SCAN": 3.53, "PBEsol": 3.62, "LAK": 3.39}, "copper_calculated_likewise": {"boundary": "Σ3 (55-7)/(-1-13)[1-10] asymmetric tilt boundary", "specific_resistance_fOhm_m2": {"r²SCAN": 0.117, "PBEsol": 0.118, "LAK": 0.119}, "this_boundary's_over_that": {"r²SCAN": 3.0, "PBEsol": 3.1, "LAK": 2.8}}, "the_boundary": {"about": "In r²SCAN, for the clean boundary in the periodic bicrystal. A bond joins atoms within 3.24 Å. An atom is disturbed if its neighbours lie, as a root mean square, over a tenth of the shortest bond from their places in either grain.", "lattice_constants_A": [3.801, 3.801, 3.801], "energy_J_m2": 1.236, "excess_volume_A3_per_A2": 0.22, "repeat's_area_A2": 35.9, "the_boundary's_plane_is": "no mirror or glide plane", "disturbed_atoms_per_nm2": 33.4, "net_bonds_missing_per_nm2": 16.7, "shortest_distances_A": {"bicrystal": {"Rh–Rh": 2.42}, "bulk": {"Rh–Rh": 2.69}}}, "its_electrons": {"method": "r²SCAN", "percent_reflected_at_0.15_eV_below_the_Fermi_level_at_it_and_0.15_eV_above": [45, 45, 44], "least_and_most_Bader_charge_e": {"between_the_crystals": {"Rh": [-0.03, 0.03]}, "in_the_lower_crystal": {"Rh": 0.0}}}, "structure": {"repeat_in_the_plane_A": [[2.6874, 0.0, 0.0], [-1.3437, 13.3699, 0.0]], "lower_crystal": {"fills_the_heights_below_A": 3.48, "vectors_A": [[-2.6874, 0.0, 0.0], [1.3437, -13.3699, 0.0], [-1.3437, 2.2958, 0.382]], "atoms_A": [["Rh", 1.344, 5.537, 6.345]]}, "atoms_between_A": [["Rh", 1.344, 2.84, 3.68], ["Rh", 0.0, 5.137, 4.063], ["Rh", 1.344, 7.428, 4.452], ["Rh", 0.0, 9.718, 4.824], ["Rh", 1.344, 12.014, 5.192], ["Rh", 1.344, 0.943, 5.578], ["Rh", 0.0, 3.244, 5.96], ["Rh", 1.344, 5.552, 6.361], ["Rh", 0.0, 7.84, 6.761], ["Rh", 1.344, 10.126, 7.112], ["Rh", 0.0, 12.417, 7.476], ["Rh", 0.0, 1.362, 7.868], ["Rh", 1.344, 3.663, 8.233], ["Rh", 0.0, 5.941, 8.671], ["Rh", 1.344, 8.22, 9.065], ["Rh", 0.0, 10.504, 9.402], ["Rh", 1.344, 12.82, 9.723], ["Rh", 1.344, 1.782, 10.131], ["Rh", 0.0, 4.05, 10.553], ["Rh", 1.344, 6.313, 10.999], ["Rh", 0.0, 8.611, 11.388], ["Rh", 1.344, 10.893, 11.681], ["Rh", 0.0, 13.297, 11.923], ["Rh", 0.0, 2.115, 12.491], ["Rh", 1.344, 4.346, 12.819], ["Rh", 1.344, 7.436, 13.399], ["Rh", 0.0, 11.746, 13.774], ["Rh", 1.344, 0.957, 14.53], ["Rh", 1.344, 9.743, 14.526], ["Rh", 0.0, 5.49, 14.665], ["Rh", 1.344, 3.391, 15.573], ["Rh", 0.0, 7.827, 15.734], ["Rh", 1.344, 12.359, 15.859], ["Rh", 0.0, 1.413, 16.83], ["Rh", 0.0, 10.267, 16.858], ["Rh", 1.344, 5.817, 16.929], ["Rh", 0.0, 3.791, 17.969], ["Rh", 1.344, 8.259, 18.03], ["Rh", 0.0, 12.748, 18.085], ["Rh", 1.344, 1.788, 19.146], ["Rh", 0.0, 6.241, 19.184], ["Rh", 1.344, 10.695, 19.141], ["Rh", 0.0, 8.674, 20.315], ["Rh", 1.344, 13.133, 20.342], ["Rh", 1.344, 4.202, 20.276], ["Rh", 1.344, 6.647, 21.467], ["Rh", 0.0, 11.101, 21.455], ["Rh", 0.0, 2.192, 21.454], ["Rh", 0.0, 4.619, 22.582], ["Rh", 1.344, 9.082, 22.6], ["Rh", 1.344, 0.168, 22.611]], "upper_crystal": {"fills_the_heights_above_A": 23.179, "vectors_A": [[2.6874, 0.0, 0.0], [1.3437, 4.4566, 0.0], [-1.3437, -2.0257, 1.1459]], "atoms_A": [["Rh", -1.344, 10.699, 19.169]]}}, "run_times": ["r²SCAN relaxation between two leads, in our DFT code (87 atoms): 15 s on one H200.", "r²SCAN transmission in our DFT code (129 atoms): 558 s on one H200.", "PBEsol transmission in our DFT code (129 atoms): 531 s on one H200.", "LAK transmission in our DFT code (129 atoms): 1,523 s on one H200."]}